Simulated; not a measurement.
{"formula": "La2CuMnO6", "space_group": "C2/m", "property": "refractive index and optical absorption", "method": {"name": "r²SCAN+U by independent particles, moved to HSE06's gap, without excitons, local fields, phonons or spin–orbit coupling", "program": "dft", "known_error": "We have no test on magnets, and in our tests on 54 other crystals with direct gaps over 1.2 eV, it missed the refractive index measured below the gap by 3% on average."}, "notes": ["HSE06 can hold up moments and open a false gap in a compound that is really a metal, as many with one d electron or a mixed valence are.", "The onsets share the error of HSE06's gap. In our tests on 44 magnetic insulators of 3d metals, HSE06 missed the measured gap, mostly an edge of absorption, by 0.7 eV on average, and was usually too wide.", "The remaining notes are on the crystal's structure and ground state.", "r²SCAN+U can choose the wrong magnetic order, or give one to a crystal that really has none."], "caution": "Some of these results are doubtful; see the notes after them.", "values": {"refractive_index_at_long_wavelengths": 2.32, "electronic_permittivity": 5.39, "refractive_index_at_589_nm": 2.42, "refractive_index_at_589_nm_by_polarisation": {"at 46° from a": 2.38, "along b": 2.42, "at 12° from c": 2.47}, "birefringence_at_long_wavelengths": 0.079, "birefringence_at_589_nm": 0.09, "abbe_number": 16, "onset_of_direct_absorption_at_1_per_μm_eV": 3.07, "onset_above_band_gap_eV": 0.45, "onset_of_direct_absorption_at_10_per_μm_eV": 4.3, "direct_absorption_at_589_nm_per_μm": 0, "efficiency_of_an_ideal_solar_cell_0.5_μm_thick_by_direct_absorption_percent": 3.2}, "structure": {"cell": {"a": 9.728, "b": 5.364, "c": 5.434, "beta": 123.65}, "sites": [["La", "4i", 0.2514, 0, 0.7604], ["Cu", "2a", 0, 0, 0], ["Mn", "2d", 0, 0.5, 0.5], ["O", "4i", 0.2716, 0, 0.3449], ["O", "8j", 0.0422, 0.2522, 0.7885]], "relaxed_in": "r²SCAN+U (U = 1.7 eV on Mn)", "starting_structure": "a calculated one from the Alexandria database"}, "ground_state": {"method": "r²SCAN+U", "program": "dft", "energy_above_hull_meV_per_atom": 0, "magnetic_order": "antiferromagnetic"}, "notes_on_the_results": {"notes": ["Every transition is moved up by 2.42 eV, which makes the least direct gap 3.00 eV, as in HSE06. The band gap in HSE06 is 2.62 eV, and without phonons nothing is absorbed between the two.", "The transition across r²SCAN+U's least direct gap is forbidden or nearly so: its Kane energy 2|p|²/m is under 0.01 eV. The first transition at that point whose mean Kane energy is 1 eV or more lies 1.40 eV higher.", "Some polarisation reaches 1 per μm at 3.03 eV, and at 3.34 eV all of them do, a spread of 0.30 eV. The first polarisation lies at 12° from c and the last at 23° from a, 89° apart.", "Up to 10 eV, the mean ε₂, smoothed, has peaks of 0.89 at 3.5 eV, 9.5 at 4.7 eV and 4.5 at 7.8 eV.", "Sunlight (AM1.5G) offers 4.9 mA/cm² above the band gap of 2.62 eV, of which a film 500 nm thick on a mirror, with no reflection at its front, absorbs 1.5 by direct transitions. With only the radiative loss of a perfect absorber with that gap, a film's efficiency would be 3.2%. With so indirect a gap a real film also absorbs with a phonon's help, as silicon does, and could be far more efficient. That is as uncertain as the absorption near the edge.", "The shift exceeds the gap that it corrects, so the strength of the absorption near the edge is uncertain. Where that absorption is strong, the index is uncertain too, even at long wavelengths. In a magnet one shift for all transitions is crude, and those within an ion's own shell, which colour many such crystals, are missing. r²SCAN+U misplaces the f levels of La, so the transitions from or to them are unreliable.", "The remaining notes are on the crystal's structure and ground state.", "The crystal's relaxation began in space group R-3 with 10 atoms in the primitive cell, and didn't keep that symmetry.", "The crystal has moments on Cu, which has no U, and in our tests on such compounds the gap in r²SCAN+U was typically a third of HSE06's."]}, "run_times": {"this_property": ["HSE06 single point with band energies (20 atoms, 32 k-points, bands at 1 k-point, spin-polarised): 53 s on 16 vCPUs (AMD EPYC).", "r²SCAN+U single point with independent-particle optics, 2 runs (20 atoms, 150 k-points, spin-polarised): 52 s (1 k-point for the optics, 84 empty bands) and 98 min (112 empty bands) on 16 vCPUs (AMD EPYC).", "Together these used 27 vCPU-hours."]}}